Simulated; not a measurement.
{"formula": "KEr(SO4)2", "space_group": "P2_1/c", "property": "lattice thermal conductivity", "of": {"temperature_K": 300}, "method": {"name": "the phonons' Boltzmann equation with three-phonon, four-phonon and isotope scattering, and wave-like tunnelling between branches, on forces from r²SCAN", "program": "Our DFT code, and phono3py 4.13, with our own scripts for the force constants, the four-phonon rates and the isotopes' scattering", "known_error": "In our test of r²SCAN near 300 K on 44 crystals that are bonded in three dimensions, it lay typically 13% above single crystals' measured values and 50% above polycrystals', and one in ten was off by a factor of 2. Our first tests had four-phonon rates from the quartic constants alone. With this record's method, on r²SCAN's or r²SCAN+rVV10's forces from our DFT code, 68 crystals' conductivities near 300 K lay a median of 12% above their measured values, and missed them by a factor of 1.3 on average. Most of those have no molecular ion."}, "notes": ["The crystal is taken as perfectly ordered, and any mixing of its elements on one kind of site, as in a solid solution, would usually lower the conductivity, and greatly if their masses differ widely.", "The conductivity is a mean over directions, for the perfect lattice as it is at 0 K, whether or not that survives to this temperature.", "The force constants were fitted to the forces in 70 randomly displaced supercells, with Born charges found by perturbation theory in our DFT code with r²SCAN.", "The strongest bonds set the cubic forces' share, which says little of a loosely held atom.", "The carriers' medians are weighted by the heat that each mode carries, and that of the free path needn't be the product of the other two. These medians follow whichever modes still carry the heat, so more scattering can raise them.", "Branches are counted from the lowest at each wavevector.", "The phonons' mesh has 105 wavevectors, and a listed mode's share of the heat is that of all its equivalent wavevectors together. The modes nearest Γ also stand for the longer waves that the mesh misses, so their shares, and those of the lowest frequencies, depend on the mesh.", "Tunnelling between branches is in the conductivity, and is left out of the shares of the heat and of the medians.", "The 4f levels of Er, which scatter phonons and hold heat in a real crystal, are left out.", "An element's sites are numbered in the order in which the structure lists them.", "Wavevectors q are in the reciprocal axes of the conventional cell.", "Our tests of these vibrations against measurement had no crystal with a partly filled 4f shell in the core.", "The remaining notes are on the crystal's structure and ground state.", "Er is calculated as trivalent, with its 4f electrons held in the core, so their moment and levels are left out. Its PAW file is pslibrary's, regenerated with an added f projector that was set by agreement with VASP.", "The gap in r²SCAN is usually too narrow, but the 4f levels that are left out, above all Pr's and Tb's, can really lie inside a wide gap, and make the real one narrower still."], "caution": "The crystal's structure or ground state is in some doubt; see the notes after the results.", "values": {"conductivity_W_per_m_K": 1.0, "conductivity_by_axis_W_per_m_K": {"a": 1.3, "b": 0.87, "c": 1.0}, "principal_conductivities_W_per_m_K": [0.87, 0.93, 1.3], "isotopically_pure_conductivity_W_per_m_K": 1.0, "conductivity_in_100_nm_grains_W_per_m_K": 0.94, "conductivity_by_axis_within_one_100_nm_grain_W_per_m_K": {"a": 1.2, "b": 0.79, "c": 0.94}, "frequency_below_which_heat_is_carried_in_100_nm_grains_cm-1": {"50%": 48, "90%": 191}, "percent_of_heat_by_the_lowest_three_branches_in_100_nm_grains": 59, "lattice_thermal_diffusivity_mm2_per_s": 0.49, "isochoric_heat_capacity_MJ_per_m3_K": 2.1, "heat_carriers": {"median_free_path_nm": 8.3, "median_speed_km_per_s": 2.3, "median_lifetime_ps": 3.5, "percent_of_heat_capacity_that_carries_half_the_heat": 0.68}, "frequency_below_which_heat_is_carried_cm-1": {"50%": 44, "90%": 175}, "percent_of_heat_by_frequency_cm-1": {"0 to 50": 59, "50 to 100": 21, "100 to 150": 8, "150 to 200": 4, "200 to 250": 3, "250 to 300": 1, "over 300": 4}, "percent_of_heat_by_branch": {"1": 20, "2": 31, "3": 12, "4": 4, "5": 3, "6": 1, "7 to 144": 28}, "modes_that_carry_the_most_heat": [{"branch": 2, "at": "q = (0, 1/3, 0)", "equivalent_wavevectors": 2, "frequency_cm-1": 24, "speed_km_per_s": 2.7, "lifetime_ps": 22, "percent_of_heat": 6.0}, {"branch": 3, "at": "q = (0, 0, 1/5)", "equivalent_wavevectors": 2, "frequency_cm-1": 30, "speed_km_per_s": 3.8, "lifetime_ps": 8.1, "percent_of_heat": 3.5}, {"branch": 2, "at": "q = (1/7, 0, 0)", "equivalent_wavevectors": 2, "frequency_cm-1": 29, "speed_km_per_s": 2.8, "lifetime_ps": 12, "percent_of_heat": 3.3}, {"branch": 2, "at": "q = (0, 0, 1/5)", "equivalent_wavevectors": 2, "frequency_cm-1": 21, "speed_km_per_s": 2.8, "lifetime_ps": 14, "percent_of_heat": 3.2}, {"branch": 3, "at": "q = (1/7, 0, −1/5)", "equivalent_wavevectors": 2, "frequency_cm-1": 44, "speed_km_per_s": 4.2, "lifetime_ps": 4.2, "percent_of_heat": 2.8}, {"branch": 1, "at": "q = (1/7, 1/3, −1/5)", "equivalent_wavevectors": 4, "frequency_cm-1": 33, "speed_km_per_s": 2.5, "lifetime_ps": 6.2, "percent_of_heat": 2.4}, {"branch": 3, "at": "q = (1/7, 0, 0)", "equivalent_wavevectors": 2, "frequency_cm-1": 43, "speed_km_per_s": 3.8, "lifetime_ps": 4.6, "percent_of_heat": 2.4}, {"branch": 2, "at": "q = (1/7, 0, −1/5)", "equivalent_wavevectors": 2, "frequency_cm-1": 25, "speed_km_per_s": 2.6, "lifetime_ps": 9.2, "percent_of_heat": 2.4}], "heat_capacity_weighted_anharmonic_linewidth_percent_of_frequency": 3.6, "cubic_forces_at_classical_thermal_displacements_percent_of_harmonic": 13, "four_phonon_percent_of_heat_carrying_phonons_scattering": 11, "tunnelling_percent_of_conductivity": 36}, "structure": {"cell": {"a": 5.424, "b": 13.317, "c": 10.005, "beta": 119.7}, "sites": [["K", "4e", 0.08, 0.087, 0.3345], ["Er", "4e", 0.4115, 0.65, 0.6941], ["S", "4e", 0.1418, 0.6619, 0.8942], ["S", "4e", 0.3279, 0.1158, 0.0765], ["O", "4e", 0.0255, 0.0973, 0.9669], ["O", "4e", 0.0835, 0.7326, 0.7691], ["O", "4e", 0.1147, 0.1014, 0.6426], ["O", "4e", 0.2425, 0.7099, 0.0442], ["O", "4e", 0.3664, 0.5931, 0.9018], ["O", "4e", 0.3556, 0.2137, 0.1517], ["O", "4e", 0.4381, 0.0353, 0.1933], ["O", "4e", 0.4894, 0.1175, 0.9934]], "relaxed_in": "r²SCAN", "starting_structure": "a calculated one from the Materials Project"}, "ground_state": {"method": "r²SCAN", "program": "our DFT code", "energy_above_hull_meV_per_atom": 0, "magnetic_order_without_4f_moments": "none"}, "notes_on_the_results": {"notes": ["The isotopes' scattering is by Tamura's formula, with each atom's density of modes from our own sum over 6,944 wavevectors, in place of phono3py's widths.", "The four-phonon rates are our own sum of the golden rule. Beside the quartic constants, their amplitude has the cubic ones in second order, which cancel much of the quartic term where stiff bonds swing.", "Resonances, which the three-phonon rates already count, are subtracted from the four-phonon ones, and a rate that then falls below zero is set to zero.", "The direction of the lowest principal value lies along b.", "The conductivity along b may not be converged, since the mesh of phonons has no more wavevectors along b than the coarser one that checks it.", "The conductivity would be 9% higher without four-phonon scattering, and unchanged in the relaxation-time approximation.", "Our own correction for the longest sound waves, which phono3py's mesh samples poorly, gives 12% of the conductivity.", "The grains' walls are taken to scatter every phonon. The conductivity in grains includes 0.37 W/(m K) of tunnelling, which was calculated again with the walls' scattering added to the modes' widths. The values by axis within one grain include tunnelling.", "Tunnelling isn't calculated again for the mean values without four-phonon scattering and with one isotope of each element, but is held at 0.37 W/(m K).", "By the fitted force constants, the lowest optical mode at Γ is 48 cm⁻¹, with 42% of its kinetic energy on O (16% on O1 and 10% on O8), 37% on Er and 14% on S; and the lowest mode of the waves that double the cell, at q = (0, 1/2, 0), is 28 cm⁻¹, with 41% of its kinetic energy on Er, 36% on O and 15% on S. Under 40 cm⁻¹ the fit can be off by tens of cm⁻¹, and can hide a weak instability. A mode can be low because its atoms are heavy, so these shares needn't show which atom is held most loosely.", "A separate calculation of its harmonic spectrum, by frozen waves, found no imaginary mode at its own wavevectors.", "The remaining notes are on the crystal's structure and ground state.", "Learned potentials relaxed some other structures of this formula and put them higher, and DFT didn't calculate them, so one may still be lower."]}, "run_times": {"this_property": ["Drawing of randomly displaced supercells: 9 s on 4 vCPUs (AMD EPYC).", "Our DFT code, r²SCAN single point, 74 runs: from 7 s (144 atoms, 2 k-points) to 1.9 min (240 atoms, 4 k-points) on 16 vCPUs, summing to 47 min.", "Our DFT code, r²SCAN DFPT permittivity and Born charges with their ground state (48 atoms, 24 k-points): 9.8 min on 16 vCPUs (Intel Xeon).", "phono3py and our own script, phonon Boltzmann transport with three-phonon scattering and randomly sampled four-phonon processes, after a fit of force constants to given forces (48 atoms, 105 three-phonon q-points): 32 min on 16 vCPUs (AMD EPYC).", "Together these used 23 vCPU-hours."]}}